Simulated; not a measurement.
{"formula": "Sr3YTi2O9", "space_group": "P-3m1", "property": "Bader charges", "method": {"name": "r²SCAN, with Bader's analysis of the density", "program": "our DFT code", "known_error": "In our tests on over 100 crystals, our DFT code's and VASP's mean charges of an element differed by 0.01 e in the median, and by about 0.3 e at most, in perchlorates, where our DFT code's match a calculation with all the electrons."}, "notes": ["A Bader charge is not an oxidation state: in a salt it's usually smaller, and in an alloy it also counts how the atoms share the space.", "Our own script averages the atoms' charges, and gives any maximum of the density on a bond between two like atoms of a non-metal or metalloid to those atoms.", "Electrons between the atoms, as in an electride, count as an atom's unless the density has a maximum there.", "The remaining notes are on the crystal's structure and ground state.", "r²SCAN can give a metal moments that are too large, or that the real one lacks, and can choose the wrong order."], "caution": "The crystal's structure or ground state is in some doubt; see the notes after the results.", "structure": {"cell": {"a": 5.701, "c": 7.176}, "sites": [["Sr", "1a", 0, 0, 0], ["Sr", "2d", "1/3", "2/3", 0.2968], ["Y", "1b", 0, 0, 0.5], ["Ti", "2d", "1/3", "2/3", 0.8311], ["O", "3e", 0.5, 0, 0], ["O", "6i", 0.1736, 0.8264, 0.6897]], "relaxed_in": "r²SCAN", "starting_structure": "a calculated one from the Alexandria database"}, "values": {"mean_charges_e": {"Sr": 1.64, "Y": 2.19, "Ti": 2.34, "O": -1.31}, "mean_basin_volumes_Å3": {"Sr": 17.0, "Y": 11.5, "Ti": 6.7, "O": 14.0}}, "ground_state": {"method": "r²SCAN", "program": "our DFT code", "energy_above_hull_meV_per_atom": 104, "magnetic_order": "ferromagnetic", "kind_of_order_is_decided_in_this_method": false}, "notes_on_the_results": {"notes": ["The remaining notes are on the crystal's structure and ground state.", "The magnetic order is undecided, since the lowest states are too close to rank with confidence.", "The ground state's Fermi level lies about 0.3 eV below a gap of about 3.0 eV, with 1 hole between them for every 15 atoms. The crystal's carriers and moments are those of holes in its anions' p bands. A functional without exact exchange spreads such holes too far, and so can a hybrid on the same symmetric structure. A real crystal would probably trap them, on single anions or in bonds between two, and not be a magnetic metal."]}, "run_times": {"this_property": ["Our DFT code, r²SCAN single point with Bader charges (15 atoms, 486 k-points, spin-polarised): 35 s on 16 vCPUs (Intel Xeon)."]}}